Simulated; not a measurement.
{"formula": "Sr2Mg6Al", "space_group": "C2/m", "property": "electric field gradients and quadrupole couplings", "method": {"name": "r²SCAN", "program": "dft", "known_error": "In our tests on 74 crystals, 83 quadrupole couplings of various elements lay typically 10% from the measured ones, and within 25% four times in five, though small ones can be far off."}, "notes": ["The gradients are for atoms at rest. Vzz is the tensor's principal value of largest size. A coupling is the size of eQVzz/h, for the isotope's tabulated quadrupole moment Q (Stone, IAEA, INDC(NDS)-0833, 2021). A site's number counts its element's sites in the structure's order."], "caution": "Some of these results are doubtful; see the notes after them.", "values": {"sites": {"Sr": {"Vzz_1e21_V_per_m2": -1.34, "asymmetry": 0.5, "isotope": "87Sr", "quadrupole_coupling_size_MHz": 9.88, "highest_NQR_line_MHz": 1.61}, "Mg1": {"Vzz_1e21_V_per_m2": 0.57, "asymmetry": 0.8, "isotope": "25Mg", "quadrupole_coupling_size_MHz": 2.76, "highest_NQR_line_MHz": 0.756}, "Mg2": {"Vzz_1e21_V_per_m2": -0.7, "asymmetry": 0.74, "isotope": "25Mg", "quadrupole_coupling_size_MHz": 3.36, "highest_NQR_line_MHz": 0.928}, "Al": {"Vzz_1e21_V_per_m2": -1.57, "asymmetry": 0.22, "Vzz_axis": "at 23° to its shortest bond (to Mg)", "isotope": "27Al", "quadrupole_coupling_size_MHz": 5.55, "highest_NQR_line_MHz": 1.65}}}, "structure": {"cell": {"a": 10.529, "b": 6.647, "c": 7.203, "beta": 97.38}, "sites": [["Sr", "4i", 0.3397, 0, 0.1143], ["Mg", "4i", 0.1346, 0, 0.6871], ["Mg", "8j", 0.1128, 0.2649, 0.355], ["Al", "2a", 0, 0, 0]], "relaxed_in": "r²SCAN", "starting_structure": "a calculated one from the Alexandria database"}, "ground_state": {"method": "r²SCAN", "program": "dft", "energy_above_hull_meV_per_atom": 65, "magnetic_order": "none"}, "notes_on_the_results": {"notes": ["By Löwdin's projections, Al's p orbital along the axis of Vzz holds 1.14 electrons, and the two across it 1.07 each on average. These counts move charge from anions to cations, so they compare only between sites with like neighbours, and to about 0.03 electron. In our tests an imbalance of under 0.2 electron followed the gradient poorly.", "At Sr, Mg1 and Mg2, a coarser mesh of k-points may change the gradient by up to a quarter, or by 0.04 × 10²¹ V/m² where it is small."]}, "run_times": {"this_property": ["r²SCAN single point with electric field gradients, 2 runs (9 atoms): 14 s (768 k-points) and 21 s (1,690 k-points) on 16 vCPUs (AMD EPYC).", "r²SCAN single point (9 atoms, 384 k-points): 12 s on 16 vCPUs (AMD EPYC).", "Together these used 13 vCPU-minutes."]}}